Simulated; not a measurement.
{"formula": "Ba(OH)Cl", "space_group": "Pnma", "property": "lattice thermal conductivity", "of": {"temperature_K": 600}, "method": {"name": "the phonons' Boltzmann equation with three-phonon, four-phonon and isotope scattering, and wave-like tunnelling between branches, on forces from r²SCAN", "program": "The DFT code, phono3py 4.13 and FourPhonon 1.3, with our own scripts for the force constants", "known_error": "In our tests near 300 K, some in PBEsol, crystals that were too anharmonic for this method or had imaginary modes came out at 0.3 to 4 times the measured value."}, "notes": ["The crystal is taken as perfectly ordered, and any mixing of its elements on one kind of site, as in a solid solution, would usually lower the conductivity, and greatly if their masses differ widely.", "Wavevectors q are in the reciprocal axes of the conventional cell.", "The remaining notes are on the crystal's structure and ground state.", "The gap in r²SCAN is typically 20 to 30% too narrow, by our tests."], "caution": "Some of these results are doubtful; see the notes after them.", "structure": {"cell": {"a": 7.398, "b": 4.709, "c": 8.342}, "sites": [["Ba", "4c", 0.1886, 0.25, 0.1102], ["O", "4c", 0.3369, 0.25, 0.4281], ["H", "4c", 0.2106, 0.25, 0.4577], ["Cl", "4c", 0.493, 0.25, 0.8303]], "relaxed_in": "r²SCAN", "starting_structure": "a calculated one from the Materials Project"}, "values": {"conductivity_W_per_m_K": null}, "ground_state": {"method": "r²SCAN", "program": "dft", "energy_above_hull_meV_per_atom": 0, "magnetic_order": "none"}, "notes_on_the_results": {"notes": ["The conductivity isn't settled, since in displacements as large as thermal motion's at 600 K the cubic forces are 30.8% of the harmonic ones, and we trust force constants of the lattice at rest only up to 30%. The fitted force constants give no imaginary phonon.", "Its phonons' widths are on average 41.6% of their frequencies, counting none as over 100%, where we trust this perturbation theory only up to 8%. Without four-phonon scattering, whose calculated rates are unsure once they are so high, the mean width would be 11.1%. The solution itself came to 0.69 W/(m K), as a mean over directions. That and the figures below may be far off, and count as no values. In our tests, crystals that were too anharmonic mostly came out at 0.4 to 0.9 times their measured conductivities, but CuI at 4 times. The force constants were fitted to the forces in 86 randomly displaced supercells, with Born charges found by perturbation theory with r²SCAN.", "By direction, the solution came to 1.20 W/(m K) along a, 0.42 along b and 0.46 along c.", "The heat capacity is 1.99 MJ/(m³ K). In displacements as large as classical thermal motion's, the cubic forces are 31% of the harmonic ones. The strongest bonds set that figure, which says little of a loosely held atom. Over all the modes, most of which carry little heat, the phonons' widths are on average 41.6% of their frequencies, and would be 11.1% without four-phonon scattering. Four-phonon collisions make 60% of the scattering of those that carry the heat.", "Half of the heat is carried by phonons below 38 cm⁻¹, and nine tenths below 149, in a spectrum that reaches 3706 and whose widest gap runs from 734 to 3700. Half is carried by free paths of over 1.5 nm, in modes that hold 1.1% of the heat capacity. Half is carried by phonons that are faster than 1.9 km/s, and half by those that live longer than 0.74 ps. These medians follow whichever modes still carry the heat, so more scattering can raise them. Those figures are of the mean over directions. In the worst one, half of the heat is carried by modes that hold 0.86% of the heat capacity, and the carriers' velocities have a median component that way of 1.3 km/s, and their lifetimes a median of 0.53 ps. In the best, those are 0.35%, 1.6 km/s and 0.86 ps.", "By frequency, in steps of 50 cm⁻¹ from zero, the shares of the heat are 61, 21, 8, 3, 1 and 3%, with 3% above 300. By branch, counted from the lowest at each wavevector, the first 6 carry 17, 24, 22, 5, 4 and 3%, and the other 42 together 25%.", "These are the 8 modes with the largest shares of the heat on this mesh of 539 wavevectors, each with its number of equivalent wavevectors, its frequency, speed and lifetime, and their joint share: branch 3 at q = (1/7, 0, 0), ×2, 27 cm⁻¹, 4.0 km/s, 7.1 ps, 7.2%; branch 3 at q = (0, 1/11, 0), ×2, 25 cm⁻¹, 3.8 km/s, 4.4 ps, 4.0%; branch 2 at q = (1/7, 0, 0), ×2, 15 cm⁻¹, 2.3 km/s, 6.5 ps, 2.1%; branch 2 at q = (0, 0, 1/7), ×2, 14 cm⁻¹, 2.4 km/s, 6.9 ps, 2.0%; branch 3 at q = (0, 0, 1/7), ×2, 18 cm⁻¹, 3.1 km/s, 3.9 ps, 2.0%; branch 2 at q = (0, 1/11, 1/7), ×4, 19 cm⁻¹, 2.2 km/s, 4.1 ps, 1.9%; branch 2 at q = (1/7, 1/11, 0), ×4, 21 cm⁻¹, 2.2 km/s, 3.4 ps, 1.7%; branch 2 at q = (1/7, 1/11, 1/7), ×8, 25 cm⁻¹, 2.3 km/s, 1.7 ps, 1.6%. The modes nearest Γ also stand for the longer waves that the mesh misses, so their shares, and those of the lowest frequencies, depend on the mesh. The four-phonon rates are sampled at random, so the lifetime and share of a mode that is scattered mostly that way can be far off.", "It would be 56% higher without four-phonon scattering, the same with one isotope of each element, and the same by relaxation times. Tunnelling between modes gives 76% of it, or 0.53 W/(m K), which is left out of the shares of the heat above. Our own correction for the longest sound waves, which phono3py's mesh samples poorly, gives 3% of the conductivity. In grains of 100 nm, whose walls scatter every phonon, it is 0.68 W/(m K), or 99% as much. That includes 0.53 W/(m K) of tunnelling, which was calculated again with the walls' scattering added to the modes' widths. Of the heat in those grains, tunnelling aside, half is carried below 40 cm⁻¹ and nine tenths below 153, and the lowest three branches carry 61%. With tunnelling, the conductivity within such a grain is 1.18 W/(m K) along a, 0.41 along b and 0.45 along c. Tunnelling isn't calculated again for the mean values without four-phonon scattering and with one isotope of each element, but is held at 0.53 W/(m K).", "By the fitted force constants, the lowest optical mode at Γ is 56 cm⁻¹, moving the atoms mostly along b, with 95% of its kinetic energy on Ba; and the lowest mode of the waves that double the cell, at q = (1/2, 0, 0), is 40 cm⁻¹, moving the atoms mostly along b, with 83% of its kinetic energy on Ba and 11% on Cl. Under 40 cm⁻¹ the fit can be off by tens of cm⁻¹, and can hide a weak instability. A mode can be low because its atoms are heavy, so these shares needn't show which atom is held most loosely.", "At 600 K its phonons are strongly damped. Heat then also shifts their frequencies, which is left out, and can change the value by a third or more. The widths and the four-phonon share may be too high, and the conductivity too low, since the crystal has stiff bonds, with phonons up to 3706 cm⁻¹, and where such bonds swing, as in a molecular ion, this method can overstate four-phonon scattering. Hydrogen's zero-point motion is large, and its effect on the force constants is left out. In our test, r²SCAN gave LiH 1.5 times its measured conductivity, and NaH 3 times a pressed pellet's.", "A separate calculation of its harmonic spectrum, by frozen waves, found no imaginary mode at its own wavevectors."]}, "run_times": {"this_property": ["Drawing of randomly displaced supercells: 2 s on 4 vCPUs (AMD EPYC).", "r²SCAN single point, 48 runs: from 13 s (48 atoms, 4 k-points) to 25 s (80 atoms, 2 k-points) on 4 vCPUs (AMD EPYC), summing to 15 min.", "r²SCAN single point, 42 runs: from 7 s (64 atoms, 4 k-points) to 21 s (80 atoms, 2×2×2 k-mesh) on 16 vCPUs (AMD EPYC), summing to 7.6 min.", "r²SCAN DFPT permittivity and Born charges with their ground state (16 atoms, 45 k-points, further k-points of its own for the field's response): 11 s on 16 vCPUs (AMD EPYC).", "phono3py and FourPhonon, phonon Boltzmann transport with three-phonon scattering and randomly sampled four-phonon processes, after a fit of force constants to given forces (16 atoms, 539 three-phonon q-points): 3.5 min on 16 vCPUs (Intel Xeon).", "Together these used 4.0 vCPU-hours."]}}